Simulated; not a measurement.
{"formula": "CaAu2Zn5", "space_group": "Immm", "property": "orbital make-up of the electronic states", "method": {"name": "r²SCAN, with Löwdin's projections of the states", "program": "our DFT code", "known_error": "In our tests on 61 crystals, our DFT code and VASP agreed within 0.05 eV on a centre and 1 point on a share nine times in ten, but another choice of orbitals often changes a share by 10 to 60% of itself, and typically moves a centre by 0.1 eV, or by 0.3 for an early metal's d and 0.7 for a metal's p."}, "notes": ["Our DFT code projects the states on free atoms' orbitals, made orthogonal by Löwdin's method, and our own script averages over energy, so counts and shares are approximate.", "A shell's centre is the mean energy of the middle 80% of its filled states, over all its element's atoms, and its marks are the means around their 10% and 90% points. Its count includes its share of the bonds, so a formally empty shell has one too.", "In our tests against measurement (in arXiv:1505.05245 and arXiv:2007.11150), r²SCAN put the d states of Zn and Cd 1.6 to 3.2 eV too high.", "Energies are from the Fermi level, and states are counted down to −12 eV, or −17 for Zn 3d. A shell may have gaps between its marks, so its centre is a mean and needn't be a level. Weight in a distant band can pull a mark far out, and the centre too.", "Densities of states are of both spins, and are converged to about 5%, except beside narrow peaks and in dips. Those at the Fermi level are averaged over about 0.1 eV, so beside a steep edge they take in its tail.", "The empty d shell of Ca is projected on for the shares, and not for the counts.", "The d shell of Ca is wide enough to take in part of the neighbours' states, so its weight at the Fermi level can be too high.", "These states are calculated without spin–orbit coupling, which would split Au 5d."], "caution": "Some of these results are doubtful; see the notes after them.", "structure": {"cell": {"a": 3.814, "b": 7.46, "c": 10.151}, "sites": [["Ca", "2a", 0, 0, 0], ["Au", "4j", 0.5, 0, 0.2432], ["Zn", "2d", 0.5, 0, 0.5], ["Zn", "8l", 0, 0.1903, 0.3679]], "relaxed_in": "r²SCAN", "starting_structure": "a calculated one from the Alexandria database"}, "values": {"filled_shells": {"Au 5d": {"electrons_per_atom": 9.8, "centre_eV": -5.05, "lower_mark_eV": -6.8, "upper_mark_eV": -4.0}, "Zn 3d": {"electrons_per_atom": 10.0, "centre_eV": -7.52, "lower_mark_eV": -8.1, "upper_mark_eV": -6.8}}, "states_at_the_fermi_level_per_eV_per_atom": 0.36, "mean_states_per_eV_per_atom_in_ranges_from_the_fermi_level": {"−1.5 to 0 eV": 0.32, "−0.3 to 0 eV": 0.38, "0 to 0.3 eV": 0.35, "0 to 1.5 eV": 0.29}, "shares_at_the_fermi_level_percent": {"Ca 3d": 17, "Au 5d": 4, "Zn 3d": 1, "the rest": 78}, "states_at_the_fermi_level_per_eV_per_atom_of_its_element": {"Ca 3d": 0.49, "Au 5d": 0.055, "Zn 3d": 0.006}}, "ground_state": {"method": "r²SCAN", "program": "our DFT code", "energy_above_hull_meV_per_atom": 56, "magnetic_order": "none"}, "notes_on_the_results": {"notes": ["Within 1.5 eV of the Fermi level the density of states, per eV and atom and averaged over about 0.1 eV, is highest (0.39) at −0.25 eV. Within 1.5 eV of the Fermi level it is lowest (0.25) at +1.05 eV.", "The rest of the states lies in shells that aren't named, such as most elements' outer s, or in no orbital, as between the atoms. At the Fermi level it is so large that the named shells are a poor description. Most metals' empty p shells aren't projected on, so their neighbours' counts and shares take in part of that weight."]}, "run_times": {"this_property": ["Our DFT code, r²SCAN single point with density of states, 2 runs (8 atoms, 11×11×11 k-mesh, 19×19×19 k-mesh for the density of states): 47 to 53 s each on 16 vCPUs (AMD EPYC).", "Of these, the runs added for the analysis of the shells (methods run: r²SCAN) used 14 vCPU-minutes.", "Of these, the runs added for the analysis of the Fermi level (methods run: r²SCAN) used 13 vCPU-minutes.", "A calculation may also rest on runs that weren't added for it."]}}